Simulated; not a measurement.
{"formula": "Y3Si5", "space_group": "Fdd2", "property": "optical response and colour of a metal", "method": {"name": "r²SCAN", "program": "dft", "known_error": "In our tests on 21 metals, its reflectance near 633 nm missed the measured one by 4 percentage points in the median, but by 19 to 28 in copper, TiN and AuAl₂, and in an earlier test by 38 in VN."}, "notes": ["The spectrum is that of independent particles, without local fields or spin–orbit coupling. The free electrons' damping isn't calculated, but taken as 0.1 eV. The transitions between bands are smeared by 0.1 eV, and their lifetimes, which would smooth peaks and dips, are left out.", "A reflectance is a flat surface's at normal incidence, and the colour is that of its mirror reflection in daylight. They and ε are means over polarisations. The film is free-standing and has that mean ε, and the sunlight is AM1.5G. The sphere is far smaller than the wavelength, and a value for a range is a mean over photon energy.", "The lowest plasmon is taken as the first energy at which ε₁ rises through zero with an ε₂ under 2, or under 5 if that zero is sharp. The strongest peak of energy loss can lie far higher. Over 8 eV ε₁ often grazes zero, so the plasmon can be many eV wide, and another zero could have counted. Its energy hasn't been tested against measurement."], "caution": "The crystal's structure or ground state is in some doubt; see the notes after the results.", "values": {"unscreened_plasma_energy_of_free_electrons_eV": 2.55, "least_unscreened_plasma_energy_over_polarisations_eV": 2.2, "polarisation_of_plasmon_and_onset": "along b", "lowest_plasmon_eV": 16.01, "interband_onset_eV": null, "reflectance_percent": {"450 nm": 49, "550 nm": 54, "633 nm": 52, "650 nm": 51}, "permittivity_at_633_nm": {"ε1": 6.4, "ε2": 23}, "interband_ε2": {"0.5 eV": 41, "0.75 eV": 36, "1 eV": 30, "1.25 eV": 28, "1.5 eV": 23, "2 eV": 23, "3 eV": 15, "5 eV": 10}, "colour_CIELAB": {"L*": 78, "a*": -1, "b*": 4, "C*": 4}, "sunlight_absorbed_by_an_opaque_piece_percent": 46, "daylight_through_a_10_nm_film_percent": 21, "width_of_hyperbolic_range_eV": 0.0, "absorption_of_a_small_sphere_in_water_um2_per_um3": {"400 to 700 nm": 13, "700 to 1350 nm": 5.0}, "mean_interband_ε2_from_800_to_2500_nm": 31}, "structure": {"cell": {"a": 5.658, "b": 16.945, "c": 13.466}, "sites": [["Y", "8a", 0, 0, 0], ["Y", "16b", -0.0002, 0.1687, 0.5046], ["Si", "8a", 0, 0, 0.4362], ["Si", "16b", 0.0135, 0.3358, 0.5867], ["Si", "16b", 0.0224, 0.1738, 0.9117]], "relaxed_in": "r²SCAN", "starting_structure": "a calculated one from the Alexandria database"}, "ground_state": {"method": "r²SCAN", "program": "dft", "energy_above_hull_meV_per_atom": 7, "magnetic_order": "none"}, "notes_on_the_results": {"notes": ["The free electrons' plasma energy is 2.55 eV (2.3 along a, 3.0 along b and 2.2 along c). The plasmon is given for light polarised along b, where the crystal conducts best. That polarisation's ε₁ first rises through zero at 0.85 eV, but with an ε₂ of 27 that is too damped to count as a plasmon. The lowest zero that is sharp, or has little loss, is the plasmon at 16.01 eV.", "For light polarised along b, the ε₂ of the transitions between bands is already over 1 at 0.3 eV, the lowest energy that is looked at, so no onset is given. A clear window, in which it stays under 1 just above the plasmon, is looked for only where the plasmon lies under 5 eV.", "The absorption of a small sphere of it in water has no strong, clear peak between 0.5 and 5 eV, but rises to 52 μm² per μm³ by 5 eV. The sphere's plasmon needs ε₁ near −3.5 and a small ε₂.", "From 3.50 eV to 4.12 eV, ε₁ is negative for one polarisation and positive for another, and that is the widest of several such stretches. But to count as hyperbolic it has to be larger in size than ε₂ in both, and no such range is 0.05 eV wide. Within that stretch it comes nearest at 3.77 eV, where ε is 0.56 + 12i along a, 0.24 + 13i along b and −0.73 + 16i along c.", "The remaining notes are on the crystal's structure and ground state.", "The crystal lies 7 meV per atom above another structure of this formula, one from our own calculations in space group P-62c."]}, "run_times": {"this_property": ["r²SCAN single point with independent-particle optics (16 atoms, 192 k-points, 123 empty bands): 44 min on 4 vCPUs (AMD EPYC)."]}}